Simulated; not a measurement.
{"material": "HfRh on AlGaAs₂(001)", "family": "metallic compounds on III–V and II–VI semiconductors", "design": {"semiconductor": "AlGaAs2", "face": "(001)", "contact": "HfRh"}, "name": "HfRh on AlGaAs₂(001)", "semiconductor": "AlGaAs2", "semiconductor_face": "(001)", "contact": "HfRh", "contact_structure": "relaxed from COD 1522742", "contact_space_group": "Pm-3m", "spin": "none, so any magnetic order is left out", "terminating_element": null, "segregated_element": null, "method": "Periodic cells of alternating semiconductor and contact, each with two interfaces and its own orientation of the contact, which takes the strain. The learned potential PET-MAD chose each cell's endings and arrangement. Our DFT code then relaxed all but the semiconductor's middle in r²SCAN (PAW, 480 eV). A barrier joins r²SCAN's Fermi level to the bulk's HSE06 band edges through the electrostatic potential in that middle, with spin–orbit coupling in the valence edge. It and the interface energy are means of the cell's two interfaces. The interface energy is against the bulk semiconductor and the strained contact, whose strain energy is the learned potential's, at the chemical potentials given, which are in the middle of any range that is left free, and against the pure element for any added atoms. That with no reservoir has each cell at the potentials that favour it least, of those that the two crystals allow with the difference between the two mixed elements held as given. A relaxation has settled once its forces are under 0.12 eV/Å and the next step promises under 0.03 eV, or once they are under 0.35 eV/Å and two steps have gained under 0.03 eV.", "check_against_measurements": {"summary": "This method failed its comparison with measurements on such contacts. Against 47 published barriers of cleanly laid contacts on III–V crystals, nearly all pure metals and two on an antimony-covered face, it was 0.30 eV off (root mean square), and 0.19 eV too low on average. The difference between two contacts on one crystal was 0.22 eV off, which is worse than the 0.17 eV of predicting none, though the difference between two semiconductors under one metal did beat that. These compounds, the ordered alloys and interface energies are unchecked. So these values are this method's, and aren't known to be a real contact's.", "properties": {}}, "notes": ["arsenic's chemical potential is against its layers as r²SCAN relaxed them, which lie much further apart than in grey arsenic", "every interface is clean and at 0 K; the search lets the outer 3 to 4 Å of each crystal mix, which for a reactive metal can take up most or all of the contact, as that may be only 11 Å thick", "the search is short and can miss the lowest arrangement, and the barriers have no image lowering or band bending", "the k-mesh is shifted to leave out the zone's centre, so states at a band's very edge aren't sampled; a negative barrier means that the Fermi level lies in the band, and its size is rough", "VASP supplied the band edges' small steps from the k-mesh to the true extrema, and the spin–orbit shift", "the two mixed elements' chemical potentials differ as the energies of formation of AlAs and GaAs do, or as nearly as the contact allows", "AlGaAs₂ is an ordered crystal, which stands for the alloy with equal parts", "a parent compound's calculated gap is 0.2 to 0.4 eV too narrow, so this crystal's is probably narrower than the real alloy's"], "caution": "Some of these results are doubtful; see the notes after them.", "electron_barrier_eV": 0.82, "hole_barrier_eV": 0.92, "hse06_band_gap_eV": 1.74, "interface_energy_J_per_m2": 0.57, "interface_energy_with_no_reservoir_J_per_m2": 0.79, "values_are": "means over the cells", "cells_without_a_result": 0, "barrier_standard_error_eV": 0.11, "barrier_standard_error_is": "from the difference between a cell's two interfaces", "chemical_potentials_against_the_elements_eV": {"Al": -0.79, "Ga": -0.45, "As": -0.45, "Hf": -0.87, "Rh": -0.87}, "cells": [{"contact_face": "(110)", "contact_strains_percent": [6.9, 0.8], "area_angstrom2": 96.7, "formula": "Al24As54Ga23Hf43Rh42", "electron_barrier_eV": 0.64, "hole_barrier_eV": 1.09, "interface_energy_J_per_m2": 0.38, "k_mesh": [6, 2, 1], "largest_force_eV_per_angstrom": 0.086, "relaxation_settled": true, "thickest_mixed_layer_angstrom": 0.8, "contact_atoms": 85, "contact_atoms_over_3.6_angstrom_from_the_semiconductors": 60, "structure_from_the_learned_potential": {"lattice_angstrom": [[4.015, 4.015, 0.0], [-12.044, 12.044, 0.0], [-0.468, -0.334, 39.616]], "species": ["Hf", "Hf", "Hf", "Hf", "Hf", "Rh", "Rh", "Hf", "Rh", "Rh", "Rh", "Rh", "Rh", "Rh", "Rh", "Rh", "Hf", "Hf", "Rh", "Rh", "Hf", "Hf", "Hf", "Hf", "As", "As", "As", "As", "As", "As", "Al", "Al", "Al", "Al", "Al", "Al", "As", "As", "As", "As", "As", "As", "Ga", "Ga", "Ga", "Ga", "Ga", "Ga", "As", "As", "As", "As", "As", "As", "Al", "Al", "Al", "Al", "Al", "Al", "As", "As", "As", "As", "As", "As", "Ga", "Ga", "Ga", "Ga", "Ga", "Ga", "As", "As", "As", "As", "As", "As", "Al", "Al", "Al", "Al", "Al", "Al", "As", "As", "As", "As", "As", "As", "Ga", "Ga", "Ga", "Ga", "Ga", "Ga", "As", "As", "As", "As", "As", "As", "Al", "Al", "Al", "Al", "Al", "Al", "As", "As", "As", "As", "As", "As", "Ga", "Ga", "Ga", "Ga", "Ga", "Hf", "As", "As", "As", "As", "As", "As", "Hf", "Hf", "Hf", "Hf", "Hf", "Rh", "Rh", "Hf", "Rh", "Rh", "Rh", "Rh", "Hf", "Rh", "Hf", "Rh", "Hf", "Rh", "Rh", "Rh", "Rh", "Hf", "Hf", "Hf", "Rh", "Rh", "Rh", "Rh", "Rh", "Rh", "Hf", "Hf", "Hf", "Hf", "Hf", "Hf", "Rh", "Rh", "Rh", "Rh", "Rh", "Rh", "Hf", "Hf", "Hf", "Hf", "Hf", "Hf", "Rh", "Rh", "Rh", "Rh", "Rh", "Rh", "Hf", "Hf", "Hf", "Hf", "Hf", "Hf"], "cartesian_positions_angstrom": [[0.516, 1.964, -15.354], [-8.817, 8.993, -15.435], [-5.409, 8.484, -15.518], [-2.556, 3.279, -15.637], [-2.005, 7.989, -15.498], [-6.897, 11.001, -15.424], [2.588, 3.928, -15.36], [-8.167, 13.491, -15.298], [-3.333, 10.411, -15.385], [-0.95, 5.636, -15.56], [-10.197, 11.533, -15.358], [-4.059, 5.997, -15.401], [-1.282, 2.205, -13.473], [-7.024, 8.8, -13.5], [-6.29, 13.385, -13.396], [2.161, 1.77, -13.317], [-5.068, 10.761, -13.163], [0.588, 4.629, -13.612], [-3.996, 8.245, -13.255], [-0.043, 7.583, -13.422], [-5.762, 6.068, -13.177], [-2.395, 5.857, -13.25], [-8.432, 11.238, -13.015], [0.068, -0.246, -13.034], [-1.923, 7.957, -11.544], [-5.878, 8.077, -11.405], [-1.989, 3.833, -11.644], [1.954, 3.982, -11.363], [-6.444, 12.043, -11.229], [-10.145, 12.183, -11.162], [-5.984, 5.965, -9.988], [-1.981, 5.918, -10.053], [-5.997, 10.024, -9.884], [2.045, 6.003, -9.961], [-10.049, 14.157, -9.782], [-6.069, 14.069, -9.884], [-3.973, 5.989, -8.604], [-3.958, 10.028, -8.549], [-0.005, 6.025, -8.6], [-0.041, 2.047, -8.46], [-8.031, 10.005, -8.52], [-8.027, 14.101, -8.433], [-0.01, 8.014, -7.128], [-3.985, 8.001, -7.123], [-0.032, 4.056, -7.084], [-3.992, 12.031, -7.078], [-0.012, 0.042, -7.032], [-8.025, 12.041, -7.087], [-6.012, 12.033, -5.678], [-10.027, 12.047, -5.659], [-1.997, 8.025, -5.69], [-5.99, 8.022, -5.689], [1.977, 4.026, -5.66], [-2.035, 4.022, -5.678], [-6.022, 10.037, -4.256], [-10.037, 10.037, -4.256], [-2.007, 6.022, -4.256], [-6.022, 6.022, -4.256], [2.007, 2.007, -4.256], [-2.007, 2.007, -4.256], [-4.015, 10.037, -2.844], [-8.029, 10.037, -2.844], [0.0, 6.022, -2.844], [-4.015, 6.022, -2.844], [-8.029, 14.051, -2.844], [0.0, 2.007, -2.844], [-8.029, 8.029, -1.422], [-8.029, 12.044, -1.422], [-4.015, 4.015, -1.422], [-4.015, 8.029, -1.422], [0.0, 0.0, -1.422], [0.0, 4.015, -1.422], [-6.022, 12.044, 0.0], [-10.037, 12.044, 0.0], [-2.007, 8.029, 0.0], [-6.022, 8.029, 0.0], [2.007, 4.015, 0.0], [-2.007, 4.015, 0.0], [-6.022, 10.037, 1.411], [-10.037, 10.037, 1.411], [-2.007, 6.022, 1.411], [-6.022, 6.022, 1.411], [2.007, 2.007, 1.411], [-2.007, 2.007, 1.411], [-4.015, 10.037, 2.822], [-8.029, 10.037, 2.822], [0.0, 6.022, 2.822], [-4.015, 6.022, 2.822], [-8.029, 14.051, 2.822], [0.0, 2.007, 2.822], [-8.029, 8.029, 4.245], [-8.029, 12.044, 4.245], [-4.015, 4.015, 4.245], [-4.015, 8.029, 4.245], [0.0, 0.0, 4.245], [0.0, 4.015, 4.245], [-6.02, 11.975, 5.69], [-10.034, 12.026, 5.643], [-2.005, 8.078, 5.714], [-6.025, 7.983, 5.726], [2.014, 4.029, 5.638], [-2.017, 4.069, 5.668], [-1.995, 2.039, 6.994], [-10.026, 14.053, 6.988], [-6.024, 14.016, 7.007], [-2.066, 6.074, 7.094], [-5.994, 9.969, 7.15], [-2.012, 10.034, 7.236], [0.026, 5.997, 8.4], [0.026, 2.038, 8.387], [-8.044, 14.087, 8.405], [-8.101, 10.01, 8.48], [-3.958, 6.157, 8.695], [-4.051, 9.871, 8.71], [-3.771, 3.966, 9.759], [-8.178, 12.086, 9.768], [-0.0, 0.047, 9.773], [0.145, 4.018, 9.805], [-4.212, 12.024, 9.906], [-3.905, 8.034, 10.748], [-1.799, 3.67, 11.246], [-10.14, 12.434, 11.26], [-6.335, 11.959, 11.323], [-6.373, 7.756, 11.517], [-1.397, 7.993, 11.532], [2.106, 4.111, 11.379], [-5.481, 10.092, 12.978], [-8.685, 10.954, 12.998], [-3.19, 4.899, 13.204], [-2.32, 9.645, 13.411], [0.06, 4.365, 13.082], [1.7, 2.105, 13.072], [-1.702, 2.001, 13.154], [-7.936, 15.612, 13.108], [-4.134, 7.434, 13.611], [-6.739, 13.202, 13.394], [-1.211, 6.703, 13.621], [-7.689, 8.518, 13.456], [-8.758, 13.339, 15.162], [1.927, 3.954, 15.272], [0.69, 6.466, 15.426], [-7.341, 10.725, 15.385], [0.002, 1.887, 15.216], [-1.397, 4.386, 15.407], [-4.152, 10.207, 15.386], [-4.458, 4.942, 15.569], [-10.46, 11.239, 15.368], [-5.985, 8.141, 15.38], [-2.684, 7.126, 15.798], [-5.342, 12.71, 15.459], [-0.766, 6.428, 17.736], [-1.617, 2.038, 17.579], [-4.408, 8.136, 17.636], [-7.19, 13.048, 17.551], [-7.558, 8.427, 17.64], [-10.378, 13.556, 17.467], [-3.036, 4.677, 17.958], [0.361, 4.055, 17.604], [-2.168, 9.893, 17.413], [-9.018, 11.009, 17.58], [-5.654, 10.502, 17.608], [-8.379, 15.583, 17.421], [-1.128, 4.075, 19.893], [2.03, 3.684, 19.761], [-4.702, 5.861, 19.703], [-7.259, 10.748, 19.804], [-3.859, 10.231, 19.786], [-10.828, 11.215, 19.744], [0.634, 6.333, 20.112], [0.016, 1.702, 19.806], [-2.431, 7.599, 19.496], [-5.321, 12.755, 19.745], [-5.918, 8.231, 19.82], [-8.732, 13.247, 19.752], [-1.495, 1.73, 22.014], [-10.33, 13.458, 22.028], [-0.952, 7.579, 21.872], [-7.688, 8.489, 21.929], [-4.09, 7.906, 21.911], [-7.03, 12.918, 21.976], [0.246, 4.068, 22.295], [-8.353, 15.415, 22.025], [-2.789, 5.277, 21.66], [-5.566, 10.452, 21.99], [-2.184, 9.92, 21.928], [-9.02, 10.965, 21.976]]}, "structure_relaxed_in_r2scan": {"lattice_angstrom": [[4.015, 4.015, 0.0], [-12.044, 12.044, 0.0], [-0.418, -0.234, 39.57]], "species": ["Hf", "Hf", "Hf", "Hf", "Hf", "Rh", "Rh", "Hf", "Rh", "Rh", "Rh", "Rh", "Rh", "Rh", "Rh", "Rh", "Hf", "Hf", "Rh", "Rh", "Hf", "Hf", "Hf", "Hf", "As", "As", "As", "As", "As", "As", "Al", "Al", "Al", "Al", "Al", "Al", "As", "As", "As", "As", "As", "As", "Ga", "Ga", "Ga", "Ga", "Ga", "Ga", "As", "As", "As", "As", "As", "As", "Al", "Al", "Al", "Al", "Al", "Al", "As", "As", "As", "As", "As", "As", "Ga", "Ga", "Ga", "Ga", "Ga", "Ga", "As", "As", "As", "As", "As", "As", "Al", "Al", "Al", "Al", "Al", "Al", "As", "As", "As", "As", "As", "As", "Ga", "Ga", "Ga", "Ga", "Ga", "Ga", "As", "As", "As", "As", "As", "As", "Al", "Al", "Al", "Al", "Al", "Al", "As", "As", "As", "As", "As", "As", "Ga", "Ga", "Ga", "Ga", "Ga", "Hf", "As", "As", "As", "As", "As", "As", "Hf", "Hf", "Hf", "Hf", "Hf", "Rh", "Rh", "Hf", "Rh", "Rh", "Rh", "Rh", "Hf", "Rh", "Hf", "Rh", "Hf", "Rh", "Rh", "Rh", "Rh", "Hf", "Hf", "Hf", "Rh", "Rh", "Rh", "Rh", "Rh", "Rh", "Hf", "Hf", "Hf", "Hf", "Hf", "Hf", "Rh", "Rh", "Rh", "Rh", "Rh", "Rh", "Hf", "Hf", "Hf", "Hf", "Hf", "Hf", "Rh", "Rh", "Rh", "Rh", "Rh", "Rh", "Hf", "Hf", "Hf", "Hf", "Hf", "Hf"], "cartesian_positions_angstrom": [[0.486, 1.856, -15.287], [-8.86, 8.935, -15.37], [-5.394, 8.448, -15.481], [-2.546, 3.208, -15.597], [-2.008, 7.95, -15.436], [-6.905, 10.937, -15.424], [2.509, 3.812, -15.344], [-8.234, 13.403, -15.24], [-3.353, 10.447, -15.372], [-0.988, 5.587, -15.537], [-10.265, 11.443, -15.361], [-4.071, 5.983, -15.396], [-1.321, 2.064, -13.406], [-6.986, 8.814, -13.461], [-6.4, 13.397, -13.387], [2.146, 1.818, -13.226], [-5.034, 10.732, -13.087], [0.513, 4.565, -13.558], [-3.916, 8.299, -13.25], [-0.058, 7.502, -13.412], [-5.735, 6.055, -13.17], [-2.426, 5.821, -13.222], [-8.416, 11.12, -12.965], [0.089, -0.317, -12.989], [-1.913, 7.934, -11.516], [-5.851, 8.088, -11.397], [-1.883, 3.825, -11.626], [1.965, 3.96, -11.33], [-6.416, 12.063, -11.206], [-10.111, 12.195, -11.134], [-6.006, 5.946, -9.993], [-1.952, 5.921, -10.037], [-6.034, 10.02, -9.878], [2.061, 5.991, -9.974], [-10.046, 14.156, -9.751], [-6.073, 14.082, -9.869], [-3.977, 5.982, -8.605], [-3.982, 10.031, -8.543], [0.018, 6.021, -8.58], [-0.042, 2.042, -8.438], [-8.045, 10.008, -8.493], [-8.021, 14.104, -8.402], [-0.009, 8.022, -7.132], [-3.989, 7.996, -7.14], [-0.026, 4.056, -7.078], [-3.995, 12.022, -7.075], [-0.01, 0.043, -7.018], [-8.023, 12.041, -7.077], [-6.011, 12.034, -5.666], [-10.024, 12.05, -5.648], [-2.003, 8.025, -5.69], [-5.99, 8.023, -5.685], [1.979, 4.025, -5.648], [-2.034, 4.024, -5.674], [-6.022, 10.037, -4.256], [-10.037, 10.037, -4.256], [-2.007, 6.022, -4.256], [-6.022, 6.022, -4.256], [2.007, 2.007, -4.256], [-2.007, 2.007, -4.256], [-4.015, 10.037, -2.844], [-8.029, 10.037, -2.844], [0.0, 6.022, -2.844], [-4.015, 6.022, -2.844], [-8.029, 14.051, -2.844], [0.0, 2.007, -2.844], [-8.029, 8.029, -1.422], [-8.029, 12.044, -1.422], [-4.015, 4.015, -1.422], [-4.015, 8.029, -1.422], [0.0, 0.0, -1.422], [0.0, 4.015, -1.422], [-6.022, 12.044, 0.0], [-10.037, 12.044, 0.0], [-2.007, 8.029, 0.0], [-6.022, 8.029, 0.0], [2.007, 4.015, 0.0], [-2.007, 4.015, 0.0], [-6.022, 10.037, 1.411], [-10.037, 10.037, 1.411], [-2.007, 6.022, 1.411], [-6.022, 6.022, 1.411], [2.007, 2.007, 1.411], [-2.007, 2.007, 1.411], [-4.015, 10.037, 2.822], [-8.029, 10.037, 2.822], [0.0, 6.022, 2.822], [-4.015, 6.022, 2.822], [-8.029, 14.051, 2.822], [0.0, 2.007, 2.822], [-8.029, 8.029, 4.245], [-8.029, 12.044, 4.245], [-4.015, 4.015, 4.245], [-4.015, 8.029, 4.245], [0.0, 0.0, 4.245], [0.0, 4.015, 4.245], [-6.022, 11.98, 5.67], [-10.039, 12.035, 5.624], [-2.004, 8.07, 5.701], [-6.03, 7.973, 5.707], [2.013, 4.031, 5.63], [-2.019, 4.068, 5.658], [-2.02, 2.039, 7.0], [-10.014, 14.053, 6.99], [-6.033, 14.029, 6.992], [-2.072, 6.068, 7.107], [-5.992, 9.968, 7.128], [-2.02, 10.022, 7.244], [0.012, 6.009, 8.423], [0.02, 2.04, 8.35], [-8.032, 14.068, 8.412], [-8.102, 10.045, 8.426], [-3.964, 6.139, 8.688], [-4.07, 9.842, 8.673], [-3.762, 3.977, 9.813], [-8.166, 12.067, 9.808], [-0.003, 0.057, 9.742], [0.137, 3.997, 9.796], [-4.246, 12.022, 9.794], [-3.953, 8.001, 10.802], [-1.771, 3.634, 11.262], [-10.162, 12.444, 11.238], [-6.278, 11.981, 11.326], [-6.464, 7.904, 11.402], [-1.416, 8.002, 11.576], [2.101, 4.106, 11.31], [-5.42, 10.054, 12.926], [-8.67, 10.948, 12.951], [-3.157, 4.942, 13.184], [-2.27, 9.849, 13.273], [0.1, 4.342, 13.119], [1.71, 2.068, 13.09], [-1.683, 1.982, 13.153], [-7.981, 15.616, 13.092], [-4.048, 7.46, 13.59], [-6.71, 13.307, 13.345], [-1.165, 6.64, 13.61], [-7.639, 8.569, 13.462], [-8.735, 13.316, 15.155], [2.018, 3.93, 15.29], [0.747, 6.504, 15.402], [-7.372, 10.71, 15.412], [0.038, 1.891, 15.229], [-1.337, 4.394, 15.449], [-4.006, 10.259, 15.415], [-4.39, 5.01, 15.573], [-10.46, 11.278, 15.365], [-5.904, 8.209, 15.357], [-2.594, 7.159, 15.791], [-5.367, 12.676, 15.4], [-0.724, 6.408, 17.749], [-1.576, 2.038, 17.569], [-4.349, 8.152, 17.624], [-7.202, 13.029, 17.551], [-7.527, 8.467, 17.642], [-10.358, 13.54, 17.508], [-3.005, 4.688, 17.951], [0.417, 4.07, 17.59], [-2.12, 9.941, 17.421], [-8.998, 10.983, 17.552], [-5.622, 10.528, 17.574], [-8.351, 15.573, 17.426], [-1.104, 4.076, 19.882], [2.059, 3.675, 19.764], [-4.65, 5.91, 19.706], [-7.217, 10.698, 19.806], [-3.87, 10.266, 19.773], [-10.806, 11.234, 19.741], [0.643, 6.347, 20.131], [0.024, 1.718, 19.8], [-2.384, 7.634, 19.492], [-5.303, 12.768, 19.716], [-5.893, 8.238, 19.795], [-8.706, 13.232, 19.745], [-1.462, 1.723, 22.024], [-10.338, 13.422, 21.996], [-0.946, 7.622, 21.868], [-7.684, 8.466, 21.948], [-4.094, 7.985, 21.923], [-6.982, 12.926, 21.945], [0.227, 4.071, 22.305], [-8.35, 15.408, 22.025], [-2.759, 5.321, 21.659], [-5.544, 10.474, 21.973], [-2.172, 9.96, 21.922], [-8.99, 10.974, 21.972]]}}, {"contact_face": "(110)", "contact_strains_percent": [6.9, 0.8], "area_angstrom2": 96.7, "formula": "Al24As53Ga24Hf36Rh36", "electron_barrier_eV": 0.76, "hole_barrier_eV": 0.98, "interface_energy_J_per_m2": 0.45, "rough_electron_barriers_at_the_semiconductors_upper_and_lower_faces_from_the_field_in_its_middle_eV": [0.81, 0.71], "k_mesh": [4, 2, 1], "largest_force_eV_per_angstrom": 0.087, "relaxation_settled": true, "thickest_mixed_layer_angstrom": 0.0, "contact_atoms": 72, "contact_atoms_over_3.6_angstrom_from_the_semiconductors": 48, "structure_from_the_learned_potential": {"lattice_angstrom": [[8.029, 0.0, 0.0], [0.0, 12.044, 0.0], [-3.357, 5.994, 37.194]], "species": ["Hf", "Hf", "Hf", "Rh", "Rh", "Rh", "Rh", "Hf", "Rh", "Rh", "Hf", "Hf", "Rh", "Rh", "Rh", "Rh", "Rh", "Rh", "Hf", "Hf", "Hf", "Hf", "Hf", "Hf", "As", "As", "As", "As", "As", "As", "Al", "Al", "Al", "Al", "Al", "Al", "As", "As", "As", "As", "As", "As", "Ga", "Ga", "Ga", "Ga", "Ga", "Ga", "As", "As", "As", "As", "As", "As", "Al", "Al", "Al", "Al", "Al", "Al", "As", "As", "As", "As", "As", "As", "Ga", "Ga", "Ga", "Ga", "Ga", "Ga", "As", "As", "As", "As", "As", "As", "Al", "Al", "Al", "Al", "Al", "Al", "As", "As", "As", "As", "As", "As", "Ga", "Ga", "Ga", "Ga", "Ga", "Ga", "As", "As", "As", "As", "As", "As", "Al", "Al", "Al", "Al", "Al", "Al", "As", "As", "As", "As", "As", "As", "Ga", "Ga", "Ga", "Ga", "Ga", "Ga", "As", "As", "As", "As", "As", "Hf", "Hf", "Hf", "Hf", "Hf", "Hf", "Rh", "Rh", "Rh", "Rh", "Rh", "Rh", "Rh", "Rh", "Hf", "Hf", "Hf", "Hf", "Rh", "Rh", "Rh", "Rh", "Hf", "Hf", "Rh", "Rh", "Rh", "Rh", "Rh", "Rh", "Hf", "Hf", "Hf", "Hf", "Hf", "Hf", "Rh", "Rh", "Rh", "Rh", "Rh", "Rh", "Hf", "Hf", "Hf", "Hf", "Hf", "Hf"], "cartesian_positions_angstrom": [[-0.001, 6.034, -15.436], [5.437, 2.028, -15.432], [2.606, 10.043, -15.404], [5.36, 11.004, -15.391], [0.066, 3.106, -15.362], [2.694, 1.033, -15.398], [7.953, 8.969, -15.352], [8.034, 0.002, -15.32], [5.435, 4.875, -15.346], [2.592, 7.199, -15.349], [5.301, 8.028, -15.3], [2.727, 4.037, -15.301], [3.998, 9.258, -13.386], [4.044, 2.802, -13.4], [6.909, 1.291, -13.364], [1.124, 10.776, -13.347], [6.52, 6.757, -13.381], [1.51, 5.311, -13.384], [4.029, 0.014, -13.18], [1.443, 1.986, -13.059], [6.598, 10.068, -13.049], [6.845, 4.03, -13.019], [1.196, 8.03, -13.012], [4.02, 6.026, -13.009], [5.976, 0.065, -11.342], [2.083, 11.998, -11.339], [0.998, 4.018, -11.289], [7.044, 8.035, -11.28], [3.18, 8.029, -11.24], [4.864, 4.027, -11.245], [1.996, 6.02, -10.047], [6.038, 6.036, -10.043], [2.211, 9.967, -9.934], [5.823, 2.091, -9.935], [6.217, 10.032, -9.921], [1.818, 2.022, -9.922], [4.018, 6.027, -8.557], [0.004, 6.024, -8.554], [7.865, 2.034, -8.521], [0.169, 10.02, -8.52], [4.18, 10.063, -8.506], [3.854, 1.991, -8.506], [4.034, 8.018, -7.101], [3.999, 4.034, -7.102], [0.014, 8.01, -7.092], [-0.009, 4.04, -7.091], [-0.001, 12.049, -7.101], [4.014, 12.048, -7.066], [6.029, 0.0, -5.672], [6.009, 4.018, -5.68], [6.034, 8.026, -5.677], [1.999, 0.0, -5.671], [2.0, 4.019, -5.677], [2.024, 8.026, -5.68], [6.022, 10.037, -4.256], [6.022, 2.007, -4.256], [6.022, 6.022, -4.256], [2.007, 10.037, -4.256], [2.007, 2.007, -4.256], [2.007, 6.022, -4.256], [0.0, 10.037, -2.844], [0.0, 2.007, -2.844], [0.0, 6.022, -2.844], [4.015, 10.037, -2.844], [4.015, 2.007, -2.844], [4.015, 6.022, -2.844], [0.0, 0.0, -1.422], [8.029, 4.015, -1.422], [8.029, 8.029, -1.422], [4.015, 12.044, -1.422], [4.015, 4.015, -1.422], [4.015, 8.029, -1.422], [6.022, 0.0, 0.0], [6.022, 4.015, 0.0], [6.022, 8.029, 0.0], [2.007, 0.0, 0.0], [2.007, 4.015, 0.0], [2.007, 8.029, 0.0], [6.022, 10.037, 1.411], [6.022, 2.007, 1.411], [6.022, 6.022, 1.411], [2.007, 10.037, 1.411], [2.007, 2.007, 1.411], [2.007, 6.022, 1.411], [0.0, 10.037, 2.822], [0.0, 2.007, 2.822], [0.0, 6.022, 2.822], [4.015, 10.037, 2.822], [4.015, 2.007, 2.822], [4.015, 6.022, 2.822], [0.0, 0.0, 4.245], [8.029, 4.015, 4.245], [8.029, 8.029, 4.245], [4.015, 12.044, 4.245], [4.015, 4.015, 4.245], [4.015, 8.029, 4.245], [6.024, -0.052, 5.7], [6.021, 4.058, 5.702], [6.023, 8.027, 5.666], [2.011, -0.033, 5.663], [2.004, 4.041, 5.665], [2.007, 8.026, 5.661], [2.008, 2.003, 6.994], [6.023, 2.002, 7.017], [1.896, 6.045, 7.091], [2.113, 10.008, 7.09], [5.942, 6.087, 7.147], [6.1, 9.965, 7.147], [0.012, 2.055, 8.417], [4.003, 1.946, 8.417], [0.141, 9.91, 8.516], [3.87, 6.131, 8.515], [7.939, 6.163, 8.592], [4.1, 9.882, 8.584], [3.721, 4.015, 9.666], [0.293, 12.028, 9.663], [7.77, 4.069, 9.812], [4.276, 11.973, 9.808], [0.456, 8.057, 10.28], [3.545, 7.986, 10.268], [6.476, 12.026, 11.24], [1.756, 3.964, 11.253], [5.567, 4.002, 11.243], [2.262, 0.015, 11.248], [6.006, 8.018, 11.38], [2.008, 8.023, 12.784], [4.78, 6.098, 12.817], [7.266, 9.931, 12.81], [7.538, 4.093, 12.954], [4.509, 11.929, 12.956], [2.005, 1.986, 13.026], [2.192, 5.381, 13.214], [1.819, 10.666, 13.226], [4.551, 9.116, 13.251], [4.616, 2.662, 13.213], [7.426, 1.307, 13.216], [7.484, 6.914, 13.242], [5.99, 11.006, 15.169], [6.059, 5.003, 15.156], [0.592, 11.991, 15.12], [3.408, 4.036, 15.1], [6.023, 8.018, 15.145], [6.02, 1.988, 15.248], [0.641, 8.925, 15.23], [3.348, 7.132, 15.23], [3.358, 0.861, 15.245], [0.641, 3.119, 15.241], [3.272, 9.995, 15.339], [0.731, 6.047, 15.327], [7.355, 7.146, 17.454], [7.34, 0.867, 17.465], [4.707, 8.898, 17.436], [2.032, 4.819, 17.442], [4.7, 3.122, 17.413], [1.952, 11.23, 17.478], [4.682, 6.014, 17.345], [4.686, 12.026, 17.452], [2.009, 8.011, 17.494], [7.35, 4.01, 17.448], [1.992, 1.994, 17.34], [7.37, 10.021, 17.378], [6.047, 5.175, 19.57], [6.027, 10.891, 19.595], [3.34, 6.786, 19.575], [0.646, 2.899, 19.606], [3.3, 1.117, 19.597], [0.667, 9.162, 19.61], [3.358, 3.97, 19.644], [3.345, 10.039, 19.571], [0.674, 5.994, 19.609], [5.999, 1.995, 19.589], [0.649, 12.043, 19.709], [6.003, 8.025, 19.659]]}, "structure_relaxed_in_r2scan": {"lattice_angstrom": [[8.029, 0.0, 0.0], [0.0, 12.044, 0.0], [-3.342, 6.018, 37.123]], "species": ["Hf", "Hf", "Hf", "Rh", "Rh", "Rh", "Rh", "Hf", "Rh", "Rh", "Hf", "Hf", "Rh", "Rh", "Rh", "Rh", "Rh", "Rh", "Hf", "Hf", "Hf", "Hf", "Hf", "Hf", "As", "As", "As", "As", "As", "As", "Al", "Al", "Al", "Al", "Al", "Al", "As", "As", "As", "As", "As", "As", "Ga", "Ga", "Ga", "Ga", "Ga", "Ga", "As", "As", "As", "As", "As", "As", "Al", "Al", "Al", "Al", "Al", "Al", "As", "As", "As", "As", "As", "As", "Ga", "Ga", "Ga", "Ga", "Ga", "Ga", "As", "As", "As", "As", "As", "As", "Al", "Al", "Al", "Al", "Al", "Al", "As", "As", "As", "As", "As", "As", "Ga", "Ga", "Ga", "Ga", "Ga", "Ga", "As", "As", "As", "As", "As", "As", "Al", "Al", "Al", "Al", "Al", "Al", "As", "As", "As", "As", "As", "As", "Ga", "Ga", "Ga", "Ga", "Ga", "Ga", "As", "As", "As", "As", "As", "Hf", "Hf", "Hf", "Hf", "Hf", "Hf", "Rh", "Rh", "Rh", "Rh", "Rh", "Rh", "Rh", "Rh", "Hf", "Hf", "Hf", "Hf", "Rh", "Rh", "Rh", "Rh", "Hf", "Hf", "Rh", "Rh", "Rh", "Rh", "Rh", "Rh", "Hf", "Hf", "Hf", "Hf", "Hf", "Hf", "Rh", "Rh", "Rh", "Rh", "Rh", "Rh", "Hf", "Hf", "Hf", "Hf", "Hf", "Hf"], "cartesian_positions_angstrom": [[-0.006, 6.018, -15.376], [5.419, 2.027, -15.431], [2.648, 10.032, -15.305], [5.383, 10.989, -15.351], [0.048, 3.086, -15.348], [2.722, 0.952, -15.37], [7.979, 9.047, -15.329], [8.047, -0.008, -15.268], [5.383, 4.946, -15.33], [2.612, 7.144, -15.318], [5.334, 8.028, -15.22], [2.7, 4.027, -15.232], [4.093, 9.314, -13.309], [3.99, 2.707, -13.379], [6.905, 1.307, -13.347], [1.141, 10.766, -13.29], [6.517, 6.716, -13.289], [1.5, 5.33, -13.302], [4.054, 0.014, -13.092], [1.419, 1.963, -13.033], [6.64, 10.095, -12.998], [6.82, 4.012, -13.015], [1.198, 8.027, -12.988], [4.014, 6.009, -12.968], [6.033, 0.086, -11.301], [2.074, 11.993, -11.295], [0.926, 3.982, -11.268], [7.099, 8.056, -11.253], [3.22, 8.072, -11.234], [4.796, 3.949, -11.259], [2.009, 5.977, -10.133], [6.008, 6.056, -10.139], [2.204, 9.972, -9.922], [5.82, 2.082, -9.907], [6.193, 10.034, -9.904], [1.833, 2.022, -9.906], [4.011, 6.018, -8.586], [-0.006, 6.019, -8.619], [7.871, 2.025, -8.5], [0.158, 10.024, -8.503], [4.166, 10.052, -8.474], [3.857, 1.996, -8.469], [4.032, 7.995, -7.101], [3.998, 4.049, -7.095], [0.009, 7.988, -7.118], [-0.008, 4.057, -7.113], [-0.0, 12.044, -7.092], [4.014, 12.044, -7.048], [6.031, 0.0, -5.66], [6.015, 4.021, -5.681], [6.039, 8.023, -5.679], [1.997, 0.001, -5.66], [1.991, 4.021, -5.676], [2.015, 8.023, -5.684], [6.022, 10.037, -4.256], [6.022, 2.007, -4.256], [6.022, 6.022, -4.256], [2.007, 10.037, -4.256], [2.007, 2.007, -4.256], [2.007, 6.022, -4.256], [0.0, 10.037, -2.844], [0.0, 2.007, -2.844], [0.0, 6.022, -2.844], [4.015, 10.037, -2.844], [4.015, 2.007, -2.844], [4.015, 6.022, -2.844], [0.0, 0.0, -1.422], [8.029, 4.015, -1.422], [8.029, 8.029, -1.422], [4.015, 12.044, -1.422], [4.015, 4.015, -1.422], [4.015, 8.029, -1.422], [6.022, 0.0, 0.0], [6.022, 4.015, 0.0], [6.022, 8.029, 0.0], [2.007, 0.0, 0.0], [2.007, 4.015, 0.0], [2.007, 8.029, 0.0], [6.022, 10.037, 1.411], [6.022, 2.007, 1.411], [6.022, 6.022, 1.411], [2.007, 10.037, 1.411], [2.007, 2.007, 1.411], [2.007, 6.022, 1.411], [0.0, 10.037, 2.822], [0.0, 2.007, 2.822], [0.0, 6.022, 2.822], [4.015, 10.037, 2.822], [4.015, 2.007, 2.822], [4.015, 6.022, 2.822], [0.0, 0.0, 4.245], [8.029, 4.015, 4.245], [8.029, 8.029, 4.245], [4.015, 12.044, 4.245], [4.015, 4.015, 4.245], [4.015, 8.029, 4.245], [6.022, -0.048, 5.689], [6.021, 4.057, 5.691], [6.021, 8.028, 5.656], [2.013, -0.026, 5.658], [2.0, 4.037, 5.66], [2.006, 8.028, 5.658], [2.005, 2.004, 7.015], [6.02, 2.003, 7.024], [1.883, 6.036, 7.098], [2.121, 10.019, 7.098], [5.958, 6.081, 7.143], [6.083, 9.973, 7.143], [0.002, 2.068, 8.436], [4.007, 1.935, 8.438], [0.13, 9.926, 8.491], [3.877, 6.12, 8.485], [7.934, 6.194, 8.615], [4.102, 9.865, 8.606], [3.724, 4.018, 9.674], [0.288, 12.03, 9.673], [7.744, 4.084, 9.833], [4.297, 11.965, 9.84], [0.464, 8.133, 10.308], [3.547, 7.914, 10.283], [6.493, 12.03, 11.285], [1.745, 4.037, 11.248], [5.555, 4.014, 11.28], [2.262, -0.054, 11.254], [5.995, 8.05, 11.369], [2.023, 8.035, 12.759], [4.791, 6.149, 12.841], [7.272, 9.905, 12.852], [7.533, 4.15, 13.012], [4.503, 11.879, 13.006], [2.012, 1.995, 12.95], [2.228, 5.435, 13.212], [1.815, 10.618, 13.253], [4.668, 9.162, 13.368], [4.588, 2.6, 13.188], [7.465, 1.38, 13.196], [7.417, 6.928, 13.305], [5.955, 11.098, 15.261], [6.065, 5.063, 15.207], [0.608, 12.022, 15.104], [3.426, 4.024, 15.08], [6.046, 8.032, 15.218], [6.022, 1.981, 15.218], [0.681, 8.886, 15.277], [3.389, 7.102, 15.279], [3.316, 0.941, 15.258], [0.71, 3.031, 15.247], [3.251, 10.006, 15.407], [0.783, 6.059, 15.327], [7.397, 7.138, 17.49], [7.306, 0.918, 17.462], [4.706, 8.848, 17.49], [2.041, 4.787, 17.416], [4.76, 3.11, 17.414], [1.972, 11.351, 17.485], [4.706, 5.997, 17.363], [4.689, 12.059, 17.463], [2.026, 7.999, 17.539], [7.37, 4.014, 17.379], [1.997, 2.017, 17.374], [7.401, 10.048, 17.352], [6.105, 5.114, 19.576], [6.019, 10.85, 19.573], [3.351, 6.723, 19.572], [0.606, 2.952, 19.6], [3.342, 1.193, 19.616], [0.693, 9.263, 19.578], [3.369, 3.977, 19.632], [3.348, 10.082, 19.541], [0.696, 5.96, 19.587], [6.011, 2.029, 19.6], [0.634, 12.081, 19.709], [6.047, 8.021, 19.67]]}}, {"contact_face": "(111)", "contact_strains_percent": [4.7, 0.8], "area_angstrom2": 96.7, "formula": "Al24As49Ga23Hf30Rh34", "electron_barrier_eV": 0.98, "hole_barrier_eV": 0.76, "interface_energy_J_per_m2": 0.62, "rough_electron_barriers_at_the_semiconductors_upper_and_lower_faces_from_the_field_in_its_middle_eV": [0.91, 1.05], "k_mesh": [4, 2, 1], "largest_force_eV_per_angstrom": 0.05, "relaxation_settled": true, "thickest_mixed_layer_angstrom": 0.4, "contact_atoms": 64, "contact_atoms_over_3.6_angstrom_from_the_semiconductors": 34, "structure_from_the_learned_potential": {"lattice_angstrom": [[-8.029, 0.0, 0.0], [-4.015, -12.044, 0.0], [4.239, 5.906, 34.184]], "species": ["Hf", "Hf", "Hf", "Hf", "Hf", "Rh", "Rh", "Rh", "Rh", "Rh", "Hf", "Hf", "Hf", "Hf", "Hf", "As", "Rh", "Rh", "Rh", "Rh", "As", "As", "As", "As", "As", "As", "Al", "Al", "Al", "Al", "Al", "Al", "As", "As", "As", "As", "As", "As", "Ga", "Ga", "Ga", "Ga", "Ga", "Ga", "As", "As", "As", "As", "As", "As", "Al", "Al", "Al", "Al", "Al", "Al", "As", "As", "As", "As", "As", "As", "Ga", "Ga", "Ga", "Ga", "Ga", "Ga", "As", "As", "As", "As", "As", "As", "Al", "Al", "Al", "Al", "Al", "Al", "As", "As", "As", "As", "As", "As", "Ga", "Ga", "Ga", "Ga", "Ga", "Ga", "As", "As", "As", "As", "As", "As", "Al", "Al", "Al", "Al", "Al", "Al", "As", "As", "As", "As", "As", "As", "Ga", "Ga", "Ga", "Ga", "Ga", "Rh", "Rh", "Rh", "Rh", "Rh", "Hf", "Hf", "Hf", "Hf", "Hf", "Rh", "Rh", "Rh", "Rh", "Rh", "Hf", "Hf", "Hf", "Hf", "Hf", "Rh", "Rh", "Rh", "Rh", "Rh", "Hf", "Hf", "Hf", "Hf", "Hf", "Rh", "Rh", "Rh", "Rh", "Rh", "Hf", "Hf", "Hf", "Hf", "Hf", "Rh", "Rh", "Rh", "Rh", "Rh"], "cartesian_positions_angstrom": [[-8.577, -6.014, -15.498], [-0.591, -1.121, -15.257], [-8.608, -10.903, -15.265], [-4.67, -3.643, -15.257], [-4.677, -8.385, -15.299], [-9.991, -8.382, -14.739], [-1.95, -3.643, -14.708], [-5.646, -6.022, -14.563], [-5.91, -1.233, -14.466], [-5.912, -10.782, -14.498], [-3.157, -1.412, -13.384], [-11.18, -10.606, -13.395], [-2.944, -6.022, -13.413], [-7.547, -3.412, -13.196], [-7.553, -8.598, -13.215], [-7.633, -6.008, -13.04], [-4.181, -3.762, -12.765], [-4.199, -8.266, -12.798], [-0.327, -0.743, -12.728], [-8.354, -11.269, -12.732], [-9.939, -8.146, -11.661], [-1.895, -3.893, -11.652], [-6.21, -0.119, -11.373], [-6.214, -11.908, -11.365], [-5.99, -3.972, -11.135], [-5.994, -8.059, -11.148], [-9.998, -6.021, -10.124], [-10.089, -10.042, -10.015], [-2.06, -1.987, -10.015], [-5.953, -6.019, -9.833], [-6.003, -10.036, -9.786], [-6.004, -1.987, -9.788], [-8.053, -6.02, -8.581], [-8.094, -10.047, -8.53], [-3.899, -6.02, -8.543], [-8.095, -1.986, -8.53], [-3.974, -1.984, -8.469], [-3.973, -10.05, -8.468], [-8.055, -4.016, -7.127], [-8.055, -8.02, -7.124], [-3.986, -4.024, -7.092], [-3.985, -8.013, -7.09], [-8.031, -12.021, -7.069], [-8.031, -0.013, -7.068], [-10.026, -8.028, -5.655], [-1.997, -4.016, -5.657], [-6.027, -8.022, -5.695], [-6.027, -4.022, -5.696], [-10.037, -12.052, -5.653], [-6.023, -12.034, -5.654], [-10.037, -10.037, -4.256], [-2.007, -6.022, -4.256], [-6.022, -10.037, -4.256], [-6.022, -6.022, -4.256], [-6.022, -2.007, -4.256], [-2.007, -2.007, -4.256], [-8.029, -10.037, -2.844], [-8.029, -6.022, -2.844], [-4.015, -10.037, -2.844], [-4.015, -6.022, -2.844], [-4.015, -2.007, -2.844], [-8.029, -2.007, -2.844], [-8.029, -8.029, -1.422], [-8.029, -4.015, -1.422], [-4.015, -8.029, -1.422], [-4.015, -4.015, -1.422], [-8.029, -12.044, -1.422], [0.0, 0.0, -1.422], [-10.037, -8.029, 0.0], [-2.007, -4.015, 0.0], [-6.022, -8.029, 0.0], [-6.022, -4.015, 0.0], [-10.037, -12.044, 0.0], [-6.022, -12.044, 0.0], [-10.037, -10.037, 1.411], [-2.007, -6.022, 1.411], [-6.022, -10.037, 1.411], [-6.022, -6.022, 1.411], [-6.022, -2.007, 1.411], [-2.007, -2.007, 1.411], [-8.029, -10.037, 2.822], [-8.029, -6.022, 2.822], [-4.015, -10.037, 2.822], [-4.015, -6.022, 2.822], [-4.015, -2.007, 2.822], [-8.029, -2.007, 2.822], [-8.029, -8.029, 4.245], [-8.029, -4.015, 4.245], [-4.015, -8.029, 4.245], [-4.015, -4.015, 4.245], [-8.029, -12.044, 4.245], [0.0, 0.0, 4.245], [-10.034, -7.954, 5.689], [-2.009, -3.947, 5.726], [-6.024, -8.09, 5.684], [-6.029, -4.093, 5.726], [-10.061, -12.071, 5.659], [-5.994, -12.046, 5.597], [-9.998, -10.008, 7.006], [-6.075, -2.058, 7.087], [-6.007, -10.126, 7.059], [-2.024, -1.888, 7.106], [-6.024, -6.146, 7.155], [-2.02, -5.932, 7.16], [-8.066, -10.606, 8.385], [-4.094, -1.57, 8.479], [-3.943, -9.9, 8.428], [-8.053, -1.878, 8.573], [-8.059, -6.357, 8.562], [-4.04, -5.893, 8.633], [-11.268, -11.908, 9.766], [-3.168, -7.781, 9.897], [-7.201, -4.644, 10.011], [-3.071, -3.086, 10.002], [-7.064, -9.311, 10.081], [-4.746, -0.042, 10.508], [-8.699, -7.452, 10.83], [-4.738, -4.82, 10.848], [-8.726, -2.744, 10.842], [-4.663, -9.774, 10.886], [-5.887, -2.429, 11.312], [-1.916, -0.201, 11.347], [-1.877, -5.136, 11.506], [-9.884, -9.812, 11.438], [-5.828, -7.235, 11.511], [-7.323, -0.15, 12.327], [-3.203, -7.474, 12.512], [-7.224, -4.921, 12.561], [-7.178, -9.802, 12.565], [-3.181, -2.644, 12.53], [-4.516, -0.16, 13.216], [-8.491, -7.445, 13.444], [-4.519, -4.883, 13.459], [-8.535, -2.588, 13.411], [-4.539, -9.792, 13.451], [-1.832, -5.126, 14.173], [-5.872, -2.41, 14.008], [-1.894, -0.223, 13.989], [-9.859, -9.904, 14.1], [-5.827, -7.274, 14.161], [-7.142, -9.821, 15.249], [-3.13, -7.364, 15.22], [-7.157, -4.949, 15.235], [-3.129, -2.52, 15.219], [-7.171, -0.128, 15.126], [-8.435, -7.214, 16.185], [-4.393, -5.091, 16.191], [-8.491, -2.353, 16.163], [-4.508, -0.191, 15.945], [-4.418, -9.748, 16.226], [-1.72, -0.084, 17.022], [-9.773, -9.725, 16.941], [-5.762, -7.37, 17.078], [-1.742, -4.893, 17.053], [-5.789, -2.57, 16.912], [-7.112, -9.606, 18.014], [-3.039, -7.34, 18.012], [-7.045, -4.954, 18.005], [-3.115, -2.609, 17.985], [-7.005, -0.102, 17.882]]}, "structure_relaxed_in_r2scan": {"lattice_angstrom": [[-8.029, 0.0, 0.0], [-4.015, -12.044, 0.0], [4.505, 5.923, 34.194]], "species": ["Hf", "Hf", "Hf", "Hf", "Hf", "Rh", "Rh", "Rh", "Rh", "Rh", "Hf", "Hf", "Hf", "Hf", "Hf", "As", "Rh", "Rh", "Rh", "Rh", "As", "As", "As", "As", "As", "As", "Al", "Al", "Al", "Al", "Al", "Al", "As", "As", "As", "As", "As", "As", "Ga", "Ga", "Ga", "Ga", "Ga", "Ga", "As", "As", "As", "As", "As", "As", "Al", "Al", "Al", "Al", "Al", "Al", "As", "As", "As", "As", "As", "As", "Ga", "Ga", "Ga", "Ga", "Ga", "Ga", "As", "As", "As", "As", "As", "As", "Al", "Al", "Al", "Al", "Al", "Al", "As", "As", "As", "As", "As", "As", "Ga", "Ga", "Ga", "Ga", "Ga", "Ga", "As", "As", "As", "As", "As", "As", "Al", "Al", "Al", "Al", "Al", "Al", "As", "As", "As", "As", "As", "As", "Ga", "Ga", "Ga", "Ga", "Ga", "Rh", "Rh", "Rh", "Rh", "Rh", "Hf", "Hf", "Hf", "Hf", "Hf", "Rh", "Rh", "Rh", "Rh", "Rh", "Hf", "Hf", "Hf", "Hf", "Hf", "Rh", "Rh", "Rh", "Rh", "Rh", "Hf", "Hf", "Hf", "Hf", "Hf", "Rh", "Rh", "Rh", "Rh", "Rh", "Hf", "Hf", "Hf", "Hf", "Hf", "Rh", "Rh", "Rh", "Rh", "Rh"], "cartesian_positions_angstrom": [[-8.714, -5.994, -15.573], [-0.623, -1.141, -15.235], [-8.613, -10.857, -15.274], [-4.777, -3.641, -15.272], [-4.803, -8.404, -15.35], [-10.09, -8.358, -14.817], [-2.056, -3.686, -14.76], [-5.746, -6.037, -14.644], [-5.874, -1.241, -14.425], [-5.881, -10.814, -14.495], [-3.115, -1.461, -13.412], [-11.128, -10.591, -13.455], [-3.09, -6.034, -13.534], [-7.72, -3.425, -13.174], [-7.745, -8.606, -13.19], [-7.735, -6.023, -13.122], [-4.208, -3.757, -12.794], [-4.22, -8.319, -12.856], [-0.198, -0.774, -12.728], [-8.234, -11.274, -12.757], [-10.005, -8.103, -11.583], [-1.948, -3.943, -11.57], [-6.114, -0.019, -11.362], [-6.122, -12.021, -11.352], [-6.034, -3.95, -11.195], [-6.025, -8.102, -11.224], [-10.033, -6.026, -10.094], [-10.077, -10.012, -9.968], [-2.054, -2.029, -9.961], [-5.988, -6.034, -9.916], [-6.007, -10.077, -9.846], [-6.005, -1.961, -9.845], [-8.058, -6.025, -8.586], [-8.068, -10.047, -8.516], [-3.955, -6.023, -8.558], [-8.068, -1.993, -8.517], [-3.998, -1.994, -8.465], [-3.995, -10.049, -8.472], [-8.042, -4.024, -7.126], [-8.041, -8.021, -7.122], [-4.001, -4.032, -7.096], [-3.997, -8.014, -7.098], [-8.031, -12.03, -7.068], [-8.032, -0.011, -7.068], [-10.029, -8.026, -5.669], [-2.0, -4.018, -5.671], [-6.025, -8.02, -5.691], [-6.028, -4.024, -5.69], [-10.039, -12.052, -5.655], [-6.024, -12.036, -5.655], [-10.037, -10.037, -4.256], [-2.007, -6.022, -4.256], [-6.022, -10.037, -4.256], [-6.022, -6.022, -4.256], [-6.022, -2.007, -4.256], [-2.007, -2.007, -4.256], [-8.029, -10.037, -2.844], [-8.029, -6.022, -2.844], [-4.015, -10.037, -2.844], [-4.015, -6.022, -2.844], [-4.015, -2.007, -2.844], [-8.029, -2.007, -2.844], [-8.029, -8.029, -1.422], [-8.029, -4.015, -1.422], [-4.015, -8.029, -1.422], [-4.015, -4.015, -1.422], [-8.029, -12.044, -1.422], [0.0, 0.0, -1.422], [-10.037, -8.029, 0.0], [-2.007, -4.015, 0.0], [-6.022, -8.029, 0.0], [-6.022, -4.015, 0.0], [-10.037, -12.044, 0.0], [-6.022, -12.044, 0.0], [-10.037, -10.037, 1.411], [-2.007, -6.022, 1.411], [-6.022, -10.037, 1.411], [-6.022, -6.022, 1.411], [-6.022, -2.007, 1.411], [-2.007, -2.007, 1.411], [-8.029, -10.037, 2.822], [-8.029, -6.022, 2.822], [-4.015, -10.037, 2.822], [-4.015, -6.022, 2.822], [-4.015, -2.007, 2.822], [-8.029, -2.007, 2.822], [-8.029, -8.029, 4.245], [-8.029, -4.015, 4.245], [-4.015, -8.029, 4.245], [-4.015, -4.015, 4.245], [-8.029, -12.044, 4.245], [0.0, 0.0, 4.245], [-10.036, -7.94, 5.678], [-2.012, -3.937, 5.71], [-6.02, -8.086, 5.662], [-6.036, -4.09, 5.712], [-10.057, -12.065, 5.67], [-6.005, -12.038, 5.604], [-9.964, -9.99, 7.012], [-6.101, -2.065, 7.1], [-6.015, -10.107, 7.07], [-2.074, -1.885, 7.115], [-6.019, -6.146, 7.138], [-2.015, -5.915, 7.156], [-8.048, -10.532, 8.417], [-4.131, -1.685, 8.525], [-3.932, -9.86, 8.398], [-8.098, -1.817, 8.564], [-8.045, -6.374, 8.511], [-4.036, -5.906, 8.609], [-11.223, -11.869, 9.718], [-3.166, -7.772, 9.901], [-7.225, -4.734, 10.041], [-3.03, -3.228, 9.948], [-7.045, -9.249, 10.097], [-4.724, -0.055, 10.501], [-8.739, -7.433, 10.813], [-4.761, -4.829, 10.856], [-8.729, -2.831, 10.811], [-4.676, -9.77, 10.858], [-5.912, -2.429, 11.245], [-1.864, -0.224, 11.276], [-1.855, -5.187, 11.594], [-9.862, -9.815, 11.434], [-5.75, -7.21, 11.539], [-7.298, -0.174, 12.286], [-3.146, -7.468, 12.544], [-7.169, -4.994, 12.584], [-7.132, -9.92, 12.537], [-3.246, -2.5, 12.435], [-4.484, -0.172, 13.177], [-8.388, -7.477, 13.455], [-4.453, -4.838, 13.481], [-8.526, -2.624, 13.352], [-4.5, -9.794, 13.421], [-1.674, -5.17, 14.286], [-5.909, -2.394, 14.026], [-1.838, -0.253, 14.006], [-9.808, -9.9, 14.123], [-5.745, -7.224, 14.214], [-7.051, -9.833, 15.235], [-2.994, -7.348, 15.233], [-7.025, -4.957, 15.253], [-3.061, -2.521, 15.156], [-7.112, -0.107, 15.075], [-8.247, -7.258, 16.181], [-4.169, -5.104, 16.19], [-8.433, -2.298, 16.044], [-4.45, -0.224, 15.889], [-4.327, -9.608, 16.157], [-1.6, -0.045, 16.968], [-9.643, -9.707, 16.917], [-5.56, -7.344, 17.145], [-1.541, -4.858, 17.098], [-5.693, -2.568, 16.859], [-6.954, -9.59, 17.923], [-2.787, -7.302, 18.015], [-6.779, -5.014, 17.982], [-2.975, -2.411, 17.801], [-6.898, -0.118, 17.793]]}}, {"contact_face": "(100)", "contact_strains_percent": [-2.5, -2.5], "area_angstrom2": 80.6, "formula": "Al20As40Ga20Hf33Rh33", "electron_barrier_eV": 0.91, "hole_barrier_eV": 0.83, "interface_energy_J_per_m2": 0.83, "rough_electron_barriers_at_the_semiconductors_upper_and_lower_faces_from_the_field_in_its_middle_eV": [1.32, 0.5], "k_mesh": [4, 4, 1], "largest_force_eV_per_angstrom": 0.061, "relaxation_settled": true, "thickest_mixed_layer_angstrom": 2.4, "contact_atoms": 66, "contact_atoms_over_3.6_angstrom_from_the_semiconductors": 34, "structure_from_the_learned_potential": {"lattice_angstrom": [[4.015, 8.029, 0.0], [-8.029, 4.015, 0.0], [2.397, -3.864, 36.382]], "species": ["Hf", "Hf", "Hf", "Hf", "Hf", "Hf", "Hf", "Hf", "Rh", "Rh", "Rh", "Rh", "Rh", "Rh", "Rh", "Rh", "Al", "Al", "Al", "Al", "Hf", "Hf", "Al", "As", "As", "As", "As", "As", "Ga", "Ga", "Ga", "Ga", "Ga", "As", "As", "As", "As", "As", "Al", "Al", "Al", "Al", "Al", "As", "As", "As", "As", "As", "Ga", "Ga", "Ga", "Ga", "Ga", "As", "As", "As", "As", "As", "Al", "Al", "Al", "Al", "Al", "As", "As", "As", "As", "As", "Ga", "Ga", "Ga", "Ga", "Ga", "As", "As", "As", "As", "As", "Al", "Al", "Al", "Al", "Al", "As", "As", "As", "As", "As", "Ga", "Ga", "Ga", "Ga", "Rh", "Ga", "As", "As", "As", "As", "Hf", "Hf", "As", "Hf", "Hf", "Hf", "Hf", "Hf", "Rh", "Rh", "Rh", "Rh", "Rh", "Rh", "Rh", "Rh", "Hf", "Hf", "Hf", "Hf", "Hf", "Hf", "Hf", "Hf", "Rh", "Rh", "Rh", "Rh", "Rh", "Rh", "Rh", "Rh", "Hf", "Hf", "Hf", "Hf", "Hf", "Hf", "Hf", "Hf", "Rh", "Rh", "Rh", "Rh", "Rh", "Rh", "Rh", "Rh"], "cartesian_positions_angstrom": [[-0.402, 0.547, -13.525], [0.43, 7.478, -13.506], [-2.507, 6.4, -13.404], [-5.498, 5.643, -13.4], [-1.404, 3.535, -13.341], [1.444, 4.496, -13.341], [-3.506, 9.567, -13.213], [-4.491, 2.477, -13.204], [2.306, 6.62, -12.017], [-2.263, 1.414, -12.017], [-6.412, 3.81, -11.839], [-1.594, 8.232, -11.832], [-3.423, 4.511, -11.796], [-4.567, 7.533, -11.796], [-0.547, 5.372, -11.443], [0.586, 2.673, -11.425], [-1.732, 3.129, -10.313], [-5.5, 5.619, -10.295], [1.762, 4.907, -10.314], [-2.492, 6.416, -10.285], [3.63, 8.1, -10.222], [0.408, 7.98, -10.222], [-2.003, 10.04, -10.144], [-0.105, 5.882, -8.693], [0.118, 2.163, -8.688], [-4.105, 9.941, -8.659], [-3.924, 2.105, -8.65], [-4.006, 6.022, -8.397], [-4.032, 12.011, -7.154], [0.022, 8.067, -7.15], [0.001, 4.024, -7.064], [-4.033, 8.045, -7.049], [-3.991, 4.004, -7.044], [-6.042, 4.009, -5.704], [1.998, 4.035, -5.658], [2.011, 8.03, -5.7], [-1.991, 3.996, -5.656], [-1.983, 8.036, -5.704], [-2.007, 10.037, -4.256], [-6.022, 6.022, -4.256], [2.007, 6.022, -4.256], [-2.007, 2.007, -4.256], [-2.007, 6.022, -4.256], [0.0, 10.037, -2.844], [-4.015, 6.022, -2.844], [-4.015, 10.037, -2.844], [0.0, 2.007, -2.844], [0.0, 6.022, -2.844], [-4.015, 4.015, -1.422], [-4.015, 8.029, -1.422], [0.0, 0.0, -1.422], [0.0, 4.015, -1.422], [0.0, 8.029, -1.422], [-6.022, 4.015, 0.0], [2.007, 4.015, 0.0], [2.007, 8.029, 0.0], [-2.007, 4.015, 0.0], [-2.007, 8.029, 0.0], [-2.007, 10.037, 1.411], [-6.022, 6.022, 1.411], [2.007, 6.022, 1.411], [-2.007, 2.007, 1.411], [-2.007, 6.022, 1.411], [0.0, 10.037, 2.822], [-4.015, 6.022, 2.822], [-4.015, 10.037, 2.822], [0.0, 2.007, 2.822], [0.0, 6.022, 2.822], [-4.015, 4.015, 4.245], [-4.015, 8.029, 4.245], [0.0, 0.0, 4.245], [0.0, 4.015, 4.245], [0.0, 8.029, 4.245], [-5.994, 3.989, 5.672], [2.025, 4.066, 5.648], [1.992, 8.028, 5.692], [-2.029, 4.002, 5.69], [-2.018, 8.002, 5.655], [-5.905, 6.066, 6.994], [-1.955, 9.984, 7.084], [-2.135, 6.014, 7.101], [-2.113, 1.995, 7.12], [2.031, 6.034, 7.135], [0.064, 1.96, 8.231], [-0.092, 6.135, 8.404], [-3.931, 9.875, 8.505], [-4.084, 5.958, 8.66], [-4.076, 2.041, 8.71], [-0.115, 3.977, 9.528], [-7.258, 3.982, 9.514], [-0.249, 7.95, 10.186], [-3.759, 7.96, 10.193], [-4.741, 4.042, 10.224], [-2.329, 3.61, 10.683], [1.789, 4.755, 10.857], [2.652, 8.317, 11.124], [-5.957, 5.629, 11.752], [-1.174, 10.406, 11.961], [-0.136, 3.029, 12.389], [-1.838, 7.988, 12.679], [-1.178, 5.447, 12.659], [1.322, 6.464, 12.815], [-3.41, 11.607, 12.8], [-3.757, 4.698, 12.898], [-2.861, 1.544, 12.943], [-4.98, 7.789, 12.926], [-6.194, 5.538, 14.432], [-4.222, 9.76, 14.582], [-5.108, 2.735, 14.563], [-1.987, 3.463, 14.682], [-1.039, 0.627, 14.71], [0.978, 4.43, 14.7], [0.021, 7.929, 14.756], [-3.32, 6.766, 14.78], [-0.036, 2.589, 16.26], [-7.1, 3.651, 16.185], [-4.148, 4.668, 16.186], [-3.079, 1.712, 16.332], [1.885, 6.662, 16.222], [-5.151, 7.668, 16.306], [-2.114, 8.717, 16.154], [-1.11, 5.7, 15.985], [0.837, 4.71, 17.885], [-6.1, 5.64, 17.999], [-3.064, 6.677, 17.9], [-2.061, 3.782, 17.832], [-1.096, 0.602, 17.961], [-4.11, 9.675, 17.922], [-5.129, 2.656, 17.924], [-0.136, 7.656, 17.877], [-0.131, 2.69, 19.608], [-7.15, 3.642, 19.604], [-4.057, 4.671, 19.577], [-3.077, 1.646, 19.619], [1.873, 6.655, 19.656], [-5.131, 7.698, 19.598], [-2.086, 8.657, 19.562], [-1.084, 5.686, 19.611], [0.825, 4.689, 21.397], [-6.134, 5.649, 21.138], [-3.093, 6.671, 21.267], [-2.088, 3.73, 21.337], [-1.111, 0.588, 21.312], [-4.143, 9.685, 21.288], [-5.09, 2.679, 21.121], [-0.018, 7.647, 21.389]]}, "structure_relaxed_in_r2scan": {"lattice_angstrom": [[4.015, 8.029, 0.0], [-8.029, 4.015, 0.0], [2.362, -3.828, 36.296]], "species": ["Hf", "Hf", "Hf", "Hf", "Hf", "Hf", "Hf", "Hf", "Rh", "Rh", "Rh", "Rh", "Rh", "Rh", "Rh", "Rh", "Al", "Al", "Al", "Al", "Hf", "Hf", "Al", "As", "As", "As", "As", "As", "Ga", "Ga", "Ga", "Ga", "Ga", "As", "As", "As", "As", "As", "Al", "Al", "Al", "Al", "Al", "As", "As", "As", "As", "As", "Ga", "Ga", "Ga", "Ga", "Ga", "As", "As", "As", "As", "As", "Al", "Al", "Al", "Al", "Al", "As", "As", "As", "As", "As", "Ga", "Ga", "Ga", "Ga", "Ga", "As", "As", "As", "As", "As", "Al", "Al", "Al", "Al", "Al", "As", "As", "As", "As", "As", "Ga", "Ga", "Ga", "Ga", "Rh", "Ga", "As", "As", "As", "As", "Hf", "Hf", "As", "Hf", "Hf", "Hf", "Hf", "Hf", "Rh", "Rh", "Rh", "Rh", "Rh", "Rh", "Rh", "Rh", "Hf", "Hf", "Hf", "Hf", "Hf", "Hf", "Hf", "Hf", "Rh", "Rh", "Rh", "Rh", "Rh", "Rh", "Rh", "Rh", "Hf", "Hf", "Hf", "Hf", "Hf", "Hf", "Hf", "Hf", "Rh", "Rh", "Rh", "Rh", "Rh", "Rh", "Rh", "Rh"], "cartesian_positions_angstrom": [[-0.383, 0.516, -13.528], [0.43, 7.505, -13.476], [-2.52, 6.424, -13.394], [-5.495, 5.618, -13.39], [-1.416, 3.538, -13.318], [1.438, 4.477, -13.333], [-3.503, 9.575, -13.152], [-4.489, 2.44, -13.082], [2.319, 6.597, -12.048], [-2.231, 1.397, -12.026], [-6.386, 3.843, -11.758], [-1.64, 8.192, -11.765], [-3.407, 4.509, -11.816], [-4.606, 7.548, -11.809], [-0.52, 5.378, -11.453], [0.545, 2.659, -11.441], [-1.766, 3.141, -10.32], [-5.515, 5.658, -10.269], [1.787, 4.902, -10.315], [-2.488, 6.376, -10.256], [3.621, 8.069, -10.222], [0.406, 8.011, -10.228], [-2.019, 10.03, -10.108], [-0.064, 5.897, -8.673], [0.067, 2.147, -8.667], [-4.095, 9.962, -8.608], [-3.956, 2.074, -8.605], [-4.011, 6.021, -8.392], [-4.032, 12.035, -7.139], [0.015, 8.036, -7.14], [0.002, 4.021, -7.075], [-4.034, 8.038, -7.036], [-3.994, 4.004, -7.039], [-6.043, 4.014, -5.693], [1.99, 4.033, -5.652], [2.006, 8.03, -5.694], [-1.989, 3.996, -5.653], [-1.986, 8.029, -5.691], [-2.007, 10.037, -4.256], [-6.022, 6.022, -4.256], [2.007, 6.022, -4.256], [-2.007, 2.007, -4.256], [-2.007, 6.022, -4.256], [0.0, 10.037, -2.844], [-4.015, 6.022, -2.844], [-4.015, 10.037, -2.844], [0.0, 2.007, -2.844], [0.0, 6.022, -2.844], [-4.015, 4.015, -1.422], [-4.015, 8.029, -1.422], [0.0, 0.0, -1.422], [0.0, 4.015, -1.422], [0.0, 8.029, -1.422], [-6.022, 4.015, 0.0], [2.007, 4.015, 0.0], [2.007, 8.029, 0.0], [-2.007, 4.015, 0.0], [-2.007, 8.029, 0.0], [-2.007, 10.037, 1.411], [-6.022, 6.022, 1.411], [2.007, 6.022, 1.411], [-2.007, 2.007, 1.411], [-2.007, 6.022, 1.411], [0.0, 10.037, 2.822], [-4.015, 6.022, 2.822], [-4.015, 10.037, 2.822], [0.0, 2.007, 2.822], [0.0, 6.022, 2.822], [-4.015, 4.015, 4.245], [-4.015, 8.029, 4.245], [0.0, 0.0, 4.245], [0.0, 4.015, 4.245], [0.0, 8.029, 4.245], [-5.995, 3.993, 5.66], [2.027, 4.056, 5.648], [2.002, 8.034, 5.676], [-2.026, 3.976, 5.686], [-2.019, 7.986, 5.645], [-5.871, 6.053, 7.015], [-1.939, 9.981, 7.066], [-2.135, 5.985, 7.096], [-2.102, 1.974, 7.152], [2.058, 6.043, 7.11], [0.095, 1.946, 8.262], [-0.069, 6.153, 8.365], [-3.916, 9.882, 8.484], [-4.05, 5.92, 8.693], [-4.088, 2.027, 8.703], [-0.042, 4.023, 9.502], [-7.178, 3.95, 9.529], [-0.418, 7.943, 10.122], [-3.642, 7.961, 10.182], [-4.657, 3.992, 10.28], [-2.251, 3.798, 10.751], [1.914, 4.794, 10.8], [2.791, 8.376, 11.089], [-5.802, 5.604, 11.777], [-1.296, 10.416, 12.022], [0.028, 2.966, 12.182], [-1.827, 7.935, 12.68], [-1.065, 5.403, 12.653], [1.438, 6.497, 12.772], [-3.416, 11.683, 12.878], [-3.702, 4.682, 13.071], [-2.923, 1.573, 12.697], [-4.95, 7.796, 12.931], [-6.191, 5.588, 14.535], [-4.261, 9.769, 14.61], [-5.261, 2.731, 14.617], [-1.658, 3.426, 14.225], [-1.112, 0.62, 14.607], [1.02, 4.511, 14.622], [0.015, 7.911, 14.635], [-3.333, 6.817, 14.815], [-0.149, 2.658, 16.218], [-7.217, 3.694, 16.209], [-4.154, 4.686, 16.216], [-3.09, 1.818, 16.115], [1.797, 6.712, 16.2], [-5.202, 7.729, 16.303], [-2.142, 8.733, 16.13], [-1.208, 5.641, 15.922], [0.765, 4.725, 17.825], [-6.155, 5.684, 17.808], [-3.146, 6.727, 17.948], [-2.178, 3.756, 18.025], [-1.173, 0.7, 18.026], [-4.179, 9.726, 17.977], [-5.176, 2.683, 17.778], [-0.202, 7.735, 17.682], [-0.171, 2.74, 19.572], [-7.197, 3.704, 19.555], [-4.162, 4.711, 19.542], [-3.179, 1.638, 19.549], [1.801, 6.705, 19.643], [-5.206, 7.745, 19.561], [-2.113, 8.695, 19.499], [-1.112, 5.771, 19.583], [0.776, 4.699, 21.385], [-6.179, 5.701, 21.128], [-3.176, 6.706, 21.129], [-2.165, 3.731, 21.212], [-1.13, 0.664, 21.235], [-4.154, 9.739, 21.157], [-5.172, 2.716, 21.062], [0.021, 7.638, 21.479]]}}], "notes_on_the_results": {"notes": ["in cells 1 and 2 the two interfaces together are rich in the semiconductor's anions, as the search could choose among a face's endings and add atoms; a real contact with fewer to draw on could have another barrier", "in 1 of its 4 cells the two crystals have mixed, so the interface isn't abrupt: the barrier there is that of the mixed layer found, and not of the contact's own crystal and face, and the interface energy includes the heat of that reaction, as far as this thin cell and short search let it go", "the search could add or remove atoms at the chemical potentials given, as if from a reservoir, and the interface energy includes what that gained; had the two crystals been their only source, with pure elements left over or the alloy's proportions shifted, the same cells would give 0.79 J/m², or less if those elements reacted in turn", "along (001) this ordered alloy is a stack of pure planes, and the search tried only three of each face's four endings, so which parent compound's layer meets the contact, and a surplus of up to a plane, may come from that limit or from only a slight preference"]}, "run_times": ["structure search with the learned potential PET-MAD, 4 runs (146 to 186 atoms): 613 to 923 s each on 16 vCPUs (AMD EPYC).", "r²SCAN relaxation in our DFT code (186 atoms): 522 s on 60 vCPUs (AMD EPYC).", "r²SCAN single point in our DFT code (186 atoms): 1,105 s on 60 vCPUs (AMD EPYC).", "r²SCAN relaxation in our DFT code, 3 runs (146 to 173 atoms): 539 to 697 s each on 16 vCPUs (AMD EPYC, Intel Xeon).", "r²SCAN single point in our DFT code, 2 runs (146 to 173 atoms): 203 to 247 s each on 60 vCPUs (AMD EPYC).", "r²SCAN single point in our DFT code (160 atoms): 795 s on 16 vCPUs (Intel Xeon)."]}